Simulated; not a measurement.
{"formula": "NaTbSe2", "space_group": "R-3m", "property": "lattice thermal conductivity", "of": {"temperature_K": 300}, "method": {"name": "the phonons' Boltzmann equation with three-phonon, four-phonon and isotope scattering, and wave-like tunnelling between branches, on forces from r²SCAN+rVV10", "program": "Our DFT code, phono3py 4.13 and FourPhonon 1.3, with our own scripts for the force constants", "known_error": "In our test of r²SCAN near 300 K on 44 crystals that are bonded in three dimensions, it lay typically 13% above single crystals' measured values and 50% above polycrystals', and one in ten was off by a factor of 2."}, "notes": ["The crystal is taken as perfectly ordered, and any mixing of its elements on one kind of site, as in a solid solution, would usually lower the conductivity, and greatly if their masses differ widely.", "The conductivity is a mean over directions, for the perfect lattice as it is at 0 K, whether or not that survives to this temperature.", "The force constants were fitted to the forces in 108 randomly displaced supercells, with Born charges found by perturbation theory in our DFT code with r²SCAN.", "The strongest bonds set the cubic forces' share, which says little of a loosely held atom.", "The carriers' medians are weighted by the heat that each mode carries, and that of the free path needn't be the product of the other two. These medians follow whichever modes still carry the heat, so more scattering can raise them.", "The carriers' speed along a direction is only its part that way, and the figures that name no direction are of the mean.", "Branches are counted from the lowest at each wavevector.", "The phonons' mesh has 3,249 wavevectors, and a listed mode's share of the heat is that of all its equivalent wavevectors together. The modes nearest Γ also stand for the longer waves that the mesh misses, so their shares, and those of the lowest frequencies, depend on the mesh.", "Tunnelling between branches is in the conductivity, and is left out of the shares of the heat and of the medians.", "The 4f levels of Tb, which scatter phonons and hold heat in a real crystal, are left out.", "Wavevectors q are in the reciprocal axes of the conventional cell.", "Our tests of these vibrations against measurement had no crystal with a partly filled 4f shell in the core.", "The remaining notes are on the crystal's structure and ground state.", "Tb is calculated as trivalent, with its 4f electrons held in the core, so their moment and levels are left out. Its PAW file is pslibrary's, regenerated with an added f projector that was set by agreement with VASP.", "The gap in r²SCAN+rVV10 is usually too narrow, but the 4f levels that are left out, above all Pr's and Tb's, can really lie inside a wide gap, and make the real one narrower still."], "values": {"conductivity_W_per_m_K": 3.8, "conductivity_by_axis_W_per_m_K": {"a": 4.8, "b": 4.8, "c": 1.7}, "isotopically_pure_conductivity_W_per_m_K": 3.8, "conductivity_in_100_nm_grains_W_per_m_K": 3.0, "conductivity_by_axis_within_one_100_nm_grain_W_per_m_K": {"a": 3.9, "b": 3.9, "c": 1.2}, "frequency_below_which_heat_is_carried_in_100_nm_grains_cm-1": {"50%": 71, "90%": 144}, "percent_of_heat_by_the_lowest_three_branches_in_100_nm_grains": 81, "lattice_thermal_diffusivity_mm2_per_s": 2.4, "isochoric_heat_capacity_MJ_per_m3_K": 1.58, "heat_carriers": {"median_free_path_nm": 20, "median_speed_km_per_s": 1.7, "median_lifetime_ps": 12, "percent_of_heat_capacity_that_carries_half_the_heat": 4.6}, "heat_carriers_along_the_best_direction": {"median_speed_km_per_s": 1.4, "median_lifetime_ps": 12, "percent_of_heat_capacity_that_carries_half_the_heat": 2.9}, "heat_carriers_along_the_worst_direction": {"median_speed_km_per_s": 1.1, "median_lifetime_ps": 12, "percent_of_heat_capacity_that_carries_half_the_heat": 1.0}, "frequency_below_which_heat_is_carried_cm-1": {"50%": 67, "90%": 139}, "percent_of_heat_by_frequency_cm-1": {"0 to 20": 7, "20 to 40": 16, "40 to 60": 19, "60 to 80": 24, "80 to 100": 17, "100 to 120": 2, "120 to 140": 4, "140 to 160": 5, "over 160": 4}, "percent_of_heat_by_branch": {"1": 17, "2": 32, "3": 36, "4": 2, "5": 2, "6": 2, "7 to 12": 9}, "modes_that_carry_the_most_heat": [{"branch": 3, "at": "q = (1/19, 0, 0)", "equivalent_wavevectors": 6, "frequency_cm-1": 21, "speed_km_per_s": 4.2, "lifetime_ps": 42, "percent_of_heat": 2.6}, {"branch": 2, "at": "q = (1/19, 0, 1/3)", "equivalent_wavevectors": 6, "frequency_cm-1": 16, "speed_km_per_s": 2.1, "lifetime_ps": 140, "percent_of_heat": 2.0}, {"branch": 1, "at": "q = (0, 1/19, 1/3)", "equivalent_wavevectors": 6, "frequency_cm-1": 16, "speed_km_per_s": 2.2, "lifetime_ps": 65, "percent_of_heat": 1.0}, {"branch": 2, "at": "q = (1/19, 0, 0)", "equivalent_wavevectors": 6, "frequency_cm-1": 12, "speed_km_per_s": 2.6, "lifetime_ps": 45, "percent_of_heat": 1.0}, {"branch": 3, "at": "q = (0, 0, 1/3)", "equivalent_wavevectors": 2, "frequency_cm-1": 18, "speed_km_per_s": 3.3, "lifetime_ps": 65, "percent_of_heat": 1.0}, {"branch": 1, "at": "q = (1/19, 0, 1/3)", "equivalent_wavevectors": 6, "frequency_cm-1": 15, "speed_km_per_s": 2.0, "lifetime_ps": 72, "percent_of_heat": 1.0}, {"branch": 2, "at": "q = (2/19, 0, 1/3)", "equivalent_wavevectors": 6, "frequency_cm-1": 25, "speed_km_per_s": 2.1, "lifetime_ps": 79, "percent_of_heat": 0.9}, {"branch": 3, "at": "q = (0, 1/19, 1/3)", "equivalent_wavevectors": 6, "frequency_cm-1": 26, "speed_km_per_s": 3.5, "lifetime_ps": 21, "percent_of_heat": 0.8}], "heat_capacity_weighted_anharmonic_linewidth_percent_of_frequency": 1.6, "cubic_forces_at_classical_thermal_displacements_percent_of_harmonic": 21, "four_phonon_percent_of_heat_carrying_phonons_scattering": 12, "tunnelling_percent_of_conductivity": 3}, "structure": {"cell": {"a": 4.122, "c": 20.594}, "sites": [["Na", "3a", 0, 0, 0], ["Tb", "3b", 0, 0, 0.5], ["Se", "6c", 0, 0, 0.2446]], "relaxed_in": "r²SCAN+rVV10", "starting_structure": "a calculated one from the Materials Project"}, "ground_state": {"method": "r²SCAN+rVV10", "program": "our DFT code", "energy_above_hull_meV_per_atom": 0, "magnetic_order_without_4f_moments": "none"}, "notes_on_the_results": {"notes": ["The conductivity would be 20% higher without four-phonon scattering, and unchanged in the relaxation-time approximation.", "Our own correction for the longest sound waves, which phono3py's mesh samples poorly, gives 4% of the conductivity.", "The grains' walls are taken to scatter every phonon. The conductivity in grains includes 0.11 W/(m K) of tunnelling, which was calculated again with the walls' scattering added to the modes' widths. The values by axis within one grain include tunnelling.", "By the fitted force constants, the lowest optical mode at Γ is 112 cm⁻¹, moving the atoms mostly perpendicular to c, with 45% of its kinetic energy on Tb, 35% on Na and 20% on Se; and the lowest mode of the waves that double the cell, at q = (0, 0, 3/2), is 36 cm⁻¹, moving the atoms mostly perpendicular to c, with 59% of its kinetic energy on Tb and 41% on Se. Under 40 cm⁻¹ the fit can be off by tens of cm⁻¹, and can hide a weak instability. A mode can be low because its atoms are heavy, so these shares needn't show which atom is held most loosely.", "A separate calculation of its harmonic spectrum, by frozen waves, found no imaginary mode at its own wavevectors."]}, "run_times": {"this_property": ["Drawing of randomly displaced supercells: 1 s on 4 vCPUs (AMD EPYC).", "Our DFT code, r²SCAN+rVV10 single point, 54 runs: from 9 s (32 atoms, 2×2×2 k-mesh) to 29 s (32 atoms, 24 k-points) on 16 vCPUs (AMD EPYC), summing to 14 min.", "Our DFT code, r²SCAN+rVV10 single point, 58 runs: from 11 s (16 atoms, 2×2×2 k-mesh) to 36 s (28 atoms, 2×2×2 k-mesh) on 4 vCPUs (AMD EPYC), summing to 22 min.", "Our DFT code, r²SCAN DFPT permittivity and Born charges with their ground state (4 atoms, 108 k-points, 864-point k-mesh for the field's response in a reduced basis, 1,176-point k-mesh for the sum of the electric susceptibility): 4.0 min on 4 vCPUs (AMD EPYC).", "phono3py and FourPhonon, phonon Boltzmann transport with three-phonon scattering and randomly sampled four-phonon processes, after a fit of force constants to given forces (4 atoms, 3,249 three-phonon q-points): 2.2 min on 16 vCPUs (AMD EPYC).", "Together these used 5.9 vCPU-hours."]}}